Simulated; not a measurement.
{"formula": "NbSbO4", "space_group": "Pna2_1", "property": "elastic stiffness", "method": {"name": "r²SCAN, from the stresses under strains of about 1% with the atoms relaxed, at 0 K", "program": "dft", "known_error": "In our tests of r²SCAN on semiconductors and insulators without moments, the bulk modulus was typically 6% from the measured one (167 crystals), and the shear modulus 4%, mostly too high (57)."}, "notes": ["The constants are the independent ones, in Voigt's notation, with x along a and y in the plane of a and b.", "The first three moduli are a polycrystal's, as Hill's means of Reuss's and Voigt's bounds, and they give the sound speeds and the Debye temperature. The hydrostatic bulk modulus is a single crystal's, in the limit of zero pressure. The minimum conductivity is Cahill's estimate of what vibrations alone would carry in the same solid fully disordered, at high temperature, and isn't the crystal's.", "An elastically stable crystal can still have unstable vibrations.", "The values leave out spin–orbit coupling.", "The remaining notes are on the crystal's structure and ground state.", "The gap in r²SCAN is typically 20 to 30% too narrow, by our tests."], "values": {"bulk_modulus_GPa": 71.8, "shear_modulus_GPa": 42.5, "young_modulus_GPa": 107, "poisson_ratio": 0.25, "elastically_stable": true, "elastic_constants_GPa": {"C11": 166, "C12": 36.4, "C13": 28.9, "C22": 99.2, "C23": 49.7, "C33": 164, "C44": 35.8, "C55": 48.1, "C66": 32.8}, "density_g_per_cm3": 5.66, "hydrostatic_bulk_modulus_GPa": 70.4, "bulk_modulus_bounds_GPa": [70.4, 73.3], "shear_modulus_bounds_GPa": [40.8, 44.3], "universal_anisotropy_index": 0.47, "bulk_over_shear_modulus": 1.69, "young_moduli_along_x_y_z_GPa": [152, 79.4, 138], "linear_compressibilities_along_x_y_z_per_TPa": [3.92, 7.0, 3.29], "longitudinal_sound_speed_km_per_s": 4.77, "transverse_sound_speed_km_per_s": 2.74, "mean_sound_speed_km_per_s": 3.04, "debye_temperature_K": 380, "minimum_lattice_thermal_conductivity_W_per_m_K": 1.0}, "measured": ["Measured: density 5.68 g/cm³ (stibiocolumbite, calculated from unit cell, X-ray).", "Measured: density 5.728 g/cm³ (stibiocolumbite, calculated from X-ray cell)."], "structure": {"cell": {"a": 5.567, "b": 4.93, "c": 11.915}, "sites": [["Nb", "4a", 0.1066, 0.014, 0], ["Sb", "4a", 0.0405, 0.4521, 0.253], ["O", "4a", 0.0768, 0.7025, 0.4361], ["O", "4a", 0.138, 0.2188, 0.5373], ["O", "4a", 0.1474, 0.8343, 0.8359], ["O", "4a", 0.1729, 0.1667, 0.1462]], "relaxed_in": "r²SCAN", "starting_structure": "a measured one from the Crystallography Open Database"}, "ground_state": {"method": "r²SCAN", "program": "dft", "energy_above_hull_meV_per_atom": 0, "magnetic_order": "none"}, "run_times": {"this_property": ["r²SCAN relaxation in a fixed cell for the elastic constants, 7 runs (24 atoms, 60 k-points): from 15 s (2 steps) to 62 s (9 steps) on 16 vCPUs, summing to 5.0 min."]}}